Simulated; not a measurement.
{"step": "Cu(iPr-amd)* + H* → Cu* + HiPr-amd*", "abbreviations": {"HiPr-amd": "N,N'-diisopropylacetamidine, C8H18N2", "iPr-amd": "N,N'-diisopropylacetamidinate, C8H17N2"}, "face": "Cu(111)", "about": "Part of a network of reactions for the thermal atomic layer deposition of Cu on itself. The slab was cut from the crystal at rev-vdW-DF2's lattice (a = 3.608 Å), and is 6.2 Å thick, with its lowest 50% of atoms held. In rev-vdW-DF2's tests of this slab with Cl, CO and an adatom, a finer k-mesh than the energies' moved an energy of adsorption by up to 0.02 eV (1.4%), a wider cell (where the site was the same) by 0.03 eV (2.2%), and more held layers by 0.04 eV (3.0%), where the percentages are of those energies' mean size.", "method": "Plane-wave PAW DFT in our DFT code. rev-vdW-DF2 made the structures and vibrations, from starts that learned potentials proposed, and r²SCAN+rVV10, optB88-vdW and RPBE are single points on those structures. optB88-vdW is close kin to rev-vdW-DF2, so their agreement shows little, and RPBE has no dispersion, so it binds large fragments too weakly. A star marks what is adsorbed. Each fragment is alone in its cell on a clean face, where a film that grows is crowded and rough. Energies are electronic, with no zero-point energy unless they say so. The slab is Cu100, with its lowest 50 atoms held, in a cell of 1.41 nm² by 25 Å, with a dipole correction. Its k-mesh is 2×2 shifted for structures and 3×3 shifted for energies, which are extrapolated from a Gaussian smearing of 0.2 eV. Each energy had a search for lower electronic states. rev-vdW-DF2's also tested for a magnet, and the other methods have spin only where it found one. Wavenumbers are with the slab held still, so by the reduced mass the stretch of a bond to one of its atoms is too low, by up to about half where that atom is much the lighter. Reactants and products are each at their lowest found, and apart, from runs that aren't among those timed here. For a metal complex that any cycle doses, a whole silane, H2, O2, O3 and N2O, that is only among the forms in which it lands from the gas. Atoms count as bonded within 1.22 times the sum of their covalent radii plus 0.1 Å, and hollows of different stacking aren't told apart.", "search": "The learned potential PET-MAD began 64 scans, and refined the lowest, which it also tried at 24 other places. Another learned potential climbed from 32 copies of the lowest tops. DFT tried 2 of the lowest paths, and a lower one may exist. Moves between sites and conformers are taken to be faster than the step. One calculator jumped between all these structures, which is the likely cause of any warning on its trajectory's energy.", "known_errors": ["Against 15 barriers of small molecules on Ru, Rh, Ir and NiAl, derived from measurements (three are those of functionals that match molecular beams, one of them RPBE), the mean absolute error was 0.41 eV (46% of the mean size) in rev-vdW-DF2, 0.50 (55%) in r²SCAN+rVV10, 0.35 (39%) in optB88-vdW and 0.16 (18%) in RPBE. On average rev-vdW-DF2 put the 7 from the gas 0.56 eV (77%) too low, the 5 splittings on the surface 0.29 eV (31%) too low and the 3 recombinations 0.28 eV (22%) too high. In rev-vdW-DF2, 29 differences between them of over 0.2 eV (0.87 on average) were 58% off, and 86% had the right sign. So rev-vdW-DF2 missed our pass mark (0.2 eV and 25%, with differences under 50% off and 85% right in sign). RPBE met it. Trends between faces are barely tested. No measured case had a halogen, a precursor or a large ligand, or was on Mo or a silicide.", "In all 26 whole reactions that were checked against tabulated enthalpies (of metal halides, carbonyls and RuO₄), all four methods put the way from the gaseous precursor to the film too far uphill, by a mean 1.6 to 1.9 eV a molecule (47% to 57% of the mean size). Their spread doesn't show this error, and how it's shared among the steps is unknown.", "A random 162 steps were searched again on PET-MAD alone, about three times as hard and from another seed. In rev-vdW-DF2 its top was over 0.1 eV lower (about 14% of a typical barrier) in 24, and that much higher in 11. Only 10 of the lower ones were converged saddles that lead to the products, and those were at most 0.5 eV lower.", "As a test of the program alone, VASP made r²SCAN+rVV10 single points on the same structures for 1099 steps of smaller fragments without spin. Its barriers differed from our DFT code's by a mean 0.004 eV (0.6% of their mean size), and by at most 0.03."], "outcome": "The top is a saddle that was converged on DFT's forces, with a negative curvature along its mode. DFT relaxations from its two sides gave the structures before and after it. Those could stop at 0.05 eV/Å, so either may be a shelf and no true minimum. It's the highest point of a path of several stages, not all of which DFT followed.", "top_above_the_reactants_eV": {"rev-vdW-DF2": 0.77, "r²SCAN+rVV10": 0.88, "optB88-vdW": 0.81, "RPBE": 0.99, "range": "0.22 eV, 26% of their mean size (0.11 eV without RPBE)"}, "reaction_energy_eV": {"rev-vdW-DF2": -0.01, "r²SCAN+rVV10": 0.24, "optB88-vdW": -0.03, "RPBE": -0.19, "range": "0.43 eV, 366% of their mean size (0.27 eV without RPBE)", "signs": "differ, but only by RPBE's"}, "rates": {"about": "By transition-state theory, at kT/h over the highest in free energy of the top and the two sides, with no tunnelling, diffusion or count of equivalent paths. Where two fragments meet, a constant is per site, and is to be multiplied by both coverages. The adsorbate's atoms vibrate harmonically on a rigid slab, with imaginary modes and those under 50 cm⁻¹ raised to that, which understates the entropy of what is loosely bound.", "°C": [200, 300, 400], "forward": {"rev-vdW-DF2_zero_point_change_to_the_top_eV": -0.07, "rev-vdW-DF2_prefactor_over_the_top_at_300_°C_per_s": "6.1e+12", "log10_rate_constant_per_s": {"rev-vdW-DF2": [5.3, 6.7, 7.6], "r²SCAN+rVV10": [4.1, 5.6, 6.8], "optB88-vdW": [4.9, 6.3, 7.3], "RPBE": [2.9, 4.7, 5.9], "range": [2.4, 2.0, 1.7], "range_without_RPBE": [1.2, 1.1, 0.8]}}, "backward": {"rev-vdW-DF2_zero_point_change_to_the_top_eV": -0.22, "rev-vdW-DF2_prefactor_over_the_top_at_300_°C_per_s": "9.8e+11", "log10_rate_constant_per_s": {"rev-vdW-DF2": [6.0, 7.1, 7.8], "r²SCAN+rVV10": [7.4, 8.3, 8.9], "optB88-vdW": [5.3, 6.5, 7.4], "RPBE": [1.7, 3.5, 4.8], "range": [5.7, 4.8, 4.1], "range_without_RPBE": [2.1, 1.8, 1.5]}}}, "in_rev-vdW-DF2": {"apart": {"Cu(iPr-amd)*": "Cu to 3 Cu; N to 1 Cu", "H*": "H to 3 Cu", "Cu*": "Cu to 3 Cu", "HiPr-amd*": "N to 1 Cu"}, "along_the_path": {"before": {"eV_against_the_top_on_the_structures_mesh": -0.56, "parting_Cu1–N7_Å": 1.89, "forming_N7–H29_Å": 2.93, "bonded": "Cu to 3 Cu; N to 1 Cu; H to 3 Cu"}, "top": {"eV_against_the_top_on_the_structures_mesh": 0.0, "parting_Cu1–N7_Å": 1.99, "forming_N7–H29_Å": 1.62, "bonded": "Cu to 3 Cu; N to 1 Cu; H to 2 Cu"}, "after": {"eV_against_the_top_on_the_structures_mesh": -0.91, "parting_Cu1–N7_Å": 2.11, "forming_N7–H29_Å": 1.04, "bonded": "Cu to 3 Cu; N to 1 Cu"}}, "at_the_top": {"bonds_to_the_slab_Å": {"Cu1–Cu(s)": [2.38, 2.42, 2.42], "N18–Cu(s)": [2.06], "H29–Cu(s)": [1.82, 1.85]}, "own_bonds_Å": {"C2–C6": 1.51, "Cu1–N7": 1.99, "C6–N7": 1.39, "N7–C8": 1.49, "C8–C10": 1.52, "C8–C14": 1.53, "C6–N18": 1.31, "N18–C19": 1.48, "C19–C21": 1.53, "C19–C25": 1.53}, "bader_charge_e": -0.11, "bader_charges_e": {"Cu1": 0.25, "C2": 0.02, "C6": 0.98, "N7": -1.01, "C8": 0.34, "C10": 0.01, "C14": 0.01, "N18": -1.11, "C19": 0.33, "C21": 0.02, "C25": 0.02}, "work_function_eV": {"clean": 5.04, "with_it": 3.8}, "d_band_centre_of_the_bonded_atoms_when_clean_eV": -2.45, "largest_move_of_a_slab_atom_Å": 0.34, "wavenumbers_cm-1": "1050i 32 51 59 62 90 95 96 129 137 142 154 176 189 192 212 224 238 258 285 303 331 370 412 428 466 484 506 578 656 689 768 793 819 861 894 898 907 930 932 984 1006 1020 1092 1113 1114 1126 1157 1162 1255 1274 1288 1303 1320 1342 1347 1349 1365 1368 1413 1417 1421 1422 1428 1435 1439 1443 1448 1460 1522 2689 2891 2913 2923 2932 2934 2958 2961 2989 2994 2995 2997 3007 3009 3009 3017 3134", "structure_Å": "Cu1 0.00 0.00 1.84; C2 -0.38 2.67 4.74; H3 -0.16 1.73 5.28; H4 -1.36 3.03 5.09; H5 0.37 3.40 5.02; C6 -0.40 2.41 3.25; N7 -1.13 1.31 2.81; C8 -2.23 0.82 3.68; H9 -1.87 0.81 4.72; C10 -2.60 -0.61 3.33; H11 -3.38 -0.98 4.02; H12 -1.73 -1.29 3.40; H13 -3.01 -0.69 2.31; C14 -3.45 1.74 3.60; H15 -3.92 1.68 2.60; H16 -3.19 2.80 3.77; H17 -4.21 1.45 4.35; N18 0.25 3.13 2.38; C19 1.13 4.25 2.80; H20 1.48 4.67 1.83; C21 0.41 5.43 3.46; H22 1.05 6.33 3.37; H23 0.18 5.29 4.52; H24 -0.53 5.65 2.93; C25 2.42 3.80 3.48; H26 2.28 3.45 4.51; H27 3.13 4.64 3.51; H28 2.89 2.99 2.90; H29 -1.70 1.73 1.35; Cu(s) 1.43 0.63 -0.02; Cu(s) -1.25 0.68 -0.07; Cu(s) 0.12 -1.57 0.01; Cu(s) 0.11 2.85 0.34; Cu(s) -2.46 2.83 0.08"}}, "notes": ["Whatever has over nine atoms other than H is in a wider cell than the rest. Each energy is taken against its own cell's clean slab."], "run_times": ["a search for a fragment's poses with the learned potential PET-MAD (128 atoms): 1,737 s on 16 vCPUs (AMD EPYC).", "a search for a step's saddles with the learned potential PET-MAD (129 atoms): 6,450 s on 16 vCPUs (Intel Xeon).", "rev-vdW-DF2 search for a saddle and its ends in our DFT code, with the learned potential PET-MAD choosing the steps (129 atoms): 3,196 s on 16 vCPUs (Intel Xeon).", "rev-vdW-DF2 relaxation of a slab in our DFT code (100 atoms): 52 s on 16 vCPUs (AMD EPYC).", "rev-vdW-DF2 single point on a slab in our DFT code, with a search for lower electronic states, 3 runs (100 to 129 atoms): 39 to 868 s each on 16 vCPUs (AMD EPYC, Intel Xeon).", "r²SCAN+rVV10 single point on a slab in our DFT code, with a search for lower electronic states, 2 runs (100 to 129 atoms): 264 to 420 s each on 16 vCPUs (AMD EPYC).", "optB88-vdW single point on a slab in our DFT code, with a search for lower electronic states, 2 runs (100 to 129 atoms): 194 to 217 s each on 16 vCPUs (Intel Xeon).", "RPBE single point on a slab in our DFT code, with a search for lower electronic states, 2 runs (100 to 129 atoms): 113 to 118 s each on 16 vCPUs (AMD EPYC, Intel Xeon).", "searches for saddles and their ends with a learned potential, and not DFT (129 atoms): 14 s on one shared H100.", "rev-vdW-DF2 force constants of an adsorbate by finite differences in our DFT code, 5 runs (129 atoms): 1,268 to 3,001 s each on 16 vCPUs (Intel Xeon)."]}